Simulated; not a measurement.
{"formula": "Ra2B2O5", "space_group": "P-1", "property": "band gap under pressure", "method": {"name": "r²SCAN, from cells of slightly less and more volume with the shape and atoms relaxed, at 0 K", "program": "dft", "known_error": "In our tests of r²SCAN on nine mostly stiff crystals without moments, the gap's dE/d ln V was on average 1.0 eV from the measured one and its dE/dP 7 meV per GPa, though a soft crystal's error per GPa can be many times that."}, "notes": ["The slopes leave out spin–orbit coupling, which can change them.", "The remaining notes are on the crystal's structure and ground state.", "Nearly all the compounds of Ra from which the hull is built are copies of like elements' compounds, so a missing competing phase is likelier than usual.", "The gap in r²SCAN is typically 20 to 30% too narrow, by our tests."], "structure": {"cell": {"a": 4.553, "b": 6.473, "c": 10.43, "alpha": 78.38, "beta": 88.46, "gamma": 86.89}, "sites": [["Ra", "2i", 0.22, 0.1871, 0.0707], ["Ra", "2i", 0.259, 0.7193, 0.5838], ["B", "2i", 0.3083, 0.6197, 0.2094], ["B", "2i", 0.332, 0.1421, 0.6899], ["O", "2i", 0.2015, 0.4258, 0.2546], ["O", "2i", 0.223, 0.1541, 0.5679], ["O", "2i", 0.2827, 0.7317, 0.0855], ["O", "2i", 0.2838, 0.9843, 0.7936], ["O", "2i", 0.472, 0.6936, 0.3055]], "relaxed_in": "r²SCAN", "starting_structure": "a guess, made by putting other elements into another crystal's structure, with its cell estimated from like compounds, by learned potentials and a fit to DFT's volumes"}, "values": {"gap_slope_with_pressure_meV_per_GPa": 138, "gap_slope_with_log_volume_eV": -5.45, "least_direct_gap_slope_with_log_volume_eV": -5.29, "hydrostatic_bulk_modulus_GPa": 39.5}, "ground_state": {"method": "r²SCAN", "program": "dft", "energy_above_hull_meV_per_atom": 0, "band_gap_eV": 4.01, "band_gap_with_spin_orbit_eV": 4.0, "magnetic_order": "none"}, "notes_on_the_results": {"notes": ["With 2% less and more volume (steps of 0.02 in ln V), and the shape and atoms relaxed, the pressure changes by +0.88 and −0.70 GPa, which is a bulk modulus of 39.5 GPa. Each 1% of volume changes a by −0.19%, b by 0.71% and c by 0.60%, and the angles too.", "The r²SCAN gap changes by +112 meV when squeezed and by −106 meV when stretched, so dE/d ln V is −5.45 eV and dE/dP is 137.9 meV per GPa.", "The least direct gap changes by +107 meV when squeezed and by −105 meV when stretched, so its dE/d ln V is −5.29 eV and its dE/dP is 133.8 meV per GPa."]}, "run_times": {"this_property": ["r²SCAN relaxation in a fixed cell, 11 runs (18 atoms, 120 k-points): from 49 s (6 steps) to 3.4 min (10 steps) on 16 vCPUs, summing to 26 min.", "r²SCAN single point with band energies, 3 runs (18 atoms, bands at 61 k-points): from 13 s to 17 s (both of those: 32 k-points) on 16 vCPUs, summing to 47 s.", "Together these used 7.1 vCPU-hours."]}}